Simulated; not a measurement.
{"formula": "Sc6RuPd5", "space_group": "Cmmm", "property": "Mössbauer parameters", "of": {"nucleus": "99Ru"}, "method": {"name": "r²SCAN", "program": "dft", "known_error": "In our tests its isomer shifts missed 11 measured ones by 0.06 mm/s on average, of a range of 1.9."}, "notes": ["The parameters are for atoms at rest. Velocities are for the γ ray of 89.4 keV. The coupling is eQVzz, for the excited level's tabulated quadrupole moment Q of +231 mb (Stone, IAEA, INDC(NDS)-0833, 2021).", "The isomer shift is against Ru metal, from the density at the nucleus by a straight line that is fitted to the measured shifts of 11 sites. Four of those are complex ions, which we calculated in salts of our own choice. We haven't compared this nucleus's calculated couplings with measured ones."], "structure": {"cell": {"a": 4.639, "b": 13.903, "c": 6.533}, "sites": [["Sc", "4k", 0, 0, 0.2438], ["Sc", "8n", 0, 0.3363, 0.2471], ["Ru", "2b", 0.5, 0, 0], ["Pd", "2c", 0.5, 0, 0.5], ["Pd", "4i", 0, 0.1672, 0], ["Pd", "4j", 0, 0.1681, 0.5]], "relaxed_in": "r²SCAN", "starting_structure": "a calculated one from the Alexandria database"}, "values": {"sites": {"Ru": {"isomer_shift_mm_per_s": 0.07, "quadrupole_coupling_mm_per_s": 0.07, "Vzz_1e21_V_per_m2": 0.86, "asymmetry": 0.21, "Vzz_axis": "along b"}}}, "ground_state": {"method": "r²SCAN", "program": "dft", "energy_above_hull_meV_per_atom": 11, "magnetic_order": "none"}, "notes_on_the_results": {"notes": ["By Löwdin's projections, Ru's d orbitals hold 7.62 electrons, and dxy + dx²−y² − (dxz + dyz)/2 − dz² is 0.00, with z along the axis of Vzz. These counts move charge from anions to cations, so they compare only between sites with like neighbours, and to about 0.03 electron. A positive imbalance makes Vzz more positive, but uneven p orbitals, which aren't counted, often outweigh it."]}, "run_times": {"this_property": ["r²SCAN single point with electric field gradients, 2 runs (12 atoms): 12 s (432 k-points) and 26 s (900 k-points) on 16 vCPUs (AMD EPYC).", "r²SCAN single point (12 atoms, 432 k-points): 17 s on 16 vCPUs (AMD EPYC).", "Together these used 15 vCPU-minutes."]}}